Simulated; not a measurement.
{"formula": "Rb4BiH", "space_group": "Cmcm", "property": "relaxed structure and formation energy", "method": {"name": "r²SCAN+rVV10", "program": "dft"}, "notes": ["A learned potential took the relaxation's first steps, and DFT finished it. No distortion of lower symmetry was looked for, except any that an order of spins or orbitals brings, so the crystal may be unstable against one.", "The values with spin–orbit coupling rest on a further run, with no atom moved. All the others leave it out.", "The hull is built from a list of measured and predicted phases of these elements, in the same method. Most of those were relaxed by a learned potential and then loosely by DFT, which in a few left the potential's cell as it was.", "Without spin–orbit coupling, which lowers free atoms of Tl, Pb, Bi and Po, the cohesive energy is too high.", "A label such as Rb1 counts that element's sites, in the structure's order.", "The formation energy is relative to bcc Rb, rhombohedral Bi and H₂ molecules.", "Our list of phases has no other structure of this formula, so none was compared.", "Without spin–orbit coupling, the gap in r²SCAN+rVV10 of a compound of Pb, Bi or Po can be far wider than the real one, as it is in PbTe and Bi₂Te₃.", "With spin–orbit coupling a gap in r²SCAN+rVV10 is usually too narrow, so it needn't be nearer the real one than the gap without."], "structure": {"cell": {"a": 6.114, "b": 19.409, "c": 7.965}, "sites": [["Rb", "4a", 0, 0, 0], ["Rb", "4c", 0, 0.4254, 0.25], ["Rb", "8f", 0, 0.1927, 0.0088], ["Bi", "4c", 0, 0.6254, 0.25], ["H", "4c", 0, 0.9016, 0.25]], "relaxed_in": "r²SCAN+rVV10", "before_relaxation": {"source": "a calculated one from the Alexandria database", "space_group": "Cmcm", "cell": {"a": 6.237, "b": 19.979, "c": 8.119}, "sites": [["Rb", "4a", 0, 0, 0], ["Rb", "4c", 0, 0.4249, 0.25], ["Rb", "8f", 0, 0.1912, 0.0058], ["Bi", "4c", 0, 0.6262, 0.25], ["H", "4c", 0, 0.9039, 0.25]]}}, "values": {"formation_energy_eV_per_atom": -0.396, "energy_above_hull_meV_per_atom": 17, "cohesive_energy_eV_per_atom": 1.76, "band_gap_eV": 0.9, "gap_is_direct": false, "least_direct_gap_eV": 1.04, "density_g_per_cm3": 3.88, "volume_Å3_per_atom": 39.38, "magnetic_order": "none", "formation_energy_with_spin_orbit_eV_per_atom": -0.389, "band_gap_with_spin_orbit_eV": 0.73, "least_direct_gap_with_spin_orbit_eV": 0.73, "dimensions_of_bonding": 3, "is_polar": false, "nearest_neighbours_Å": {"Rb–H": 2.76, "Rb–Bi": 3.84}, "neighbours": {"Rb1": "2 H at 2.76 Å (180° apart), 8 Rb (2 at 3.74, 4 at 3.92 and 2 at 3.98 Å) and 4 Bi at 4.39 Å", "Rb2": "2 H at 3.09 Å (163° apart), 3 Bi (1 at 3.88 and 2 at 4.10 Å) and 4 Rb at 3.92 Å", "Rb3": "1 H at 2.76 Å, 4 Rb (1 at 3.74, 2 at 3.78 and 1 at 3.84 Å) and 3 Bi (2 at 3.84 and 1 at 4.09 Å)", "Bi": "13 Rb at 3.84 to 4.39 Å", "H": "6 Rb (4 at 2.76 and 2 at 3.09 Å) [HRb₆ octahedron, uneven bonds, angles 84 to 97°]"}, "lowest_mixture_of_other_formulas": [{"formula": "Rb3Bi", "space_group": "Fm-3m", "share_of_atoms": 0.667, "formation_energy_eV_per_atom": -0.48, "structure_is_from": "the Materials Project"}, {"formula": "RbH", "space_group": "Fm-3m", "share_of_atoms": 0.333, "formation_energy_eV_per_atom": -0.279, "structure_is_from": "the Materials Project"}], "energy_above_that_mixture_meV_per_atom": 17}, "notes_on_the_results": {"notes": ["No moments survive from a start with parallel spins.", "The band gap is indirect, from the zone-boundary point k = (0, 1, 0) to Γ. The least direct gap lies at Γ. Here k is in the reciprocal axes of the conventional cell.", "Spin–orbit coupling changes the gap by at most a third, and on average narrows the direct gaps by under a third of the least one, so the bands are taken not to be inverted by it."], "on_the_method": {"known_error": "On compounds with a large volume per atom in our tests, it missed measured formation enthalpies by 0.06 eV per atom and volumes by 1.7% on average. Its competing phases and elements may have used any of our builds. Put on one zero, their energies agreed within 0.13 meV per atom in nine of ten, but about one magnetic run in fifty ended in another state."}}, "run_times": {"relaxation_and_ground_state": ["The learned potential PET-MAD, first guess at the structure, which DFT may not use (12 atoms): 14 s on 4 vCPUs (Intel Xeon).", "r²SCAN+rVV10 single point, 2 runs (12 atoms, 24 k-points): 14 s and 25 s (spin-polarised) on 4 vCPUs (Intel Xeon).", "r²SCAN+rVV10 relaxation, 2 runs (12 atoms): 8 s (96 k-points, 2 steps) and 13 s (48 k-points, 6 steps) on 16 vCPUs (Intel Xeon).", "r²SCAN+rVV10 single point with band energies (12 atoms, 48 k-points, bands at 66 k-points): 16 s on 16 vCPUs (Intel Xeon).", "r²SCAN+rVV10 single point with band energies (12 atoms, 48 k-points, bands at 8 k-points): 19 s on 4 vCPUs (Intel Xeon).", "r²SCAN+rVV10+SOC single point with band energies, 2 runs (12 atoms, 24 k-points): 12 s (bands at 11 k-points) and 23 s (with a search for the band edges over many further k-points) on 16 vCPUs (Intel Xeon).", "Together these used 24 vCPU-minutes."]}}